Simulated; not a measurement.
{"formula": "CoSeS", "space_group": "P2_13", "property": "band gap", "method": {"name": "HSE06, without phonons or spin–orbit coupling", "program": "dft", "known_error": "In our tests HSE06 and r²SCAN disagreed on which magnets are half-metals, as on Co₂MnSi and Co₂FeSi, and we have no test of one spin's gap against measurement."}, "notes": ["HSE06 exaggerates a metal's splitting of the spins, and can make a half-metal of one that really has no such gap, or no moments.", "The calculation keeps the crystal's symmetry, so it could miss a gap that needs orbitals or charges to order, or atoms to pair.", "The remaining notes are on the crystal's structure and ground state.", "Without a U, r²SCAN can turn an insulating sulfide or selenide with moments into a metal, as r²SCAN did GaV₄S₈ in our tests, though most such metals had no gap in HSE06 either.", "r²SCAN can give a metal moments that are too large, or that the real one lacks, and can choose the wrong order."], "caution": "The crystal's structure or ground state is in some doubt; see the notes after the results.", "values": {"band_gap_eV": 0.0, "gap_of_one_spin_eV": 2.4}, "structure": {"cell": {"a": 5.709}, "sites": [["Co", "4a", 0.0092, 0.0092, 0.0092], ["Se", "4a", 0.3832, 0.3832, 0.3832], ["S", "4a", 0.613, 0.613, 0.613]], "relaxed_in": "r²SCAN", "starting_structure": "a calculated one from the Materials Project"}, "ground_state": {"method": "r²SCAN", "program": "dft", "energy_above_hull_meV_per_atom": 24, "band_gap_eV": 0.0, "magnetic_order": "ferromagnetic"}, "notes_on_the_results": {"notes": ["It is a half-metal in HSE06: the minority spin has a gap of 2.40 eV, with the Fermi level about 1.7 eV above the gap's lower edge.", "In r²SCAN it is a half-metal too.", "The remaining notes are on the crystal's structure and ground state.", "The Co ions lie on a symmetry axis and, by a rough count from the net moment, may have their d level partly filled, and no run started from a Jahn–Teller distortion that alternates from ion to ion. So r²SCAN could have missed a gap that needs such a distortion, or an order of the orbitals or charges."]}, "run_times": {"this_property": ["HSE06 single point with band energies, 2 runs (12 atoms, 5×5×5 k-mesh, bands at 11 k-points, spin-polarised): 70 to 72 s each on 16 vCPUs (AMD EPYC).", "PBEsol+U single point, 6 runs (12 atoms, 3×3×3 k-mesh, spin-polarised): 7 to 24 s each on 4 vCPUs (Intel Xeon), summing to 85 s.", "PBEsol+U search for the lowest filling of the orbitals (12 atoms, 3×3×3 k-mesh, spin-polarised, light settings): 22 s on 4 vCPUs (Intel Xeon Platinum 8175M).", "Together these used 45 vCPU-minutes."]}}